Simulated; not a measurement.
{"title": "The residual resistivity of Cu (fcc) with N between the sites, 2.9 for each 100 of all its sites", "composition, at.%": {"Cu": 97.2, "N": 2.8}, "the perfect crystal": "Cu (fcc), Fm-3m (225)", "series": ["The residual resistivity of Cu (fcc) with N between the sites", "The residual resistivity of Cu (fcc) with defects, about 3 for each 100 of all the crystal's sites", "The residual resistivity of conductors with N between the sites, about 3 for each 100 of all the crystal's sites"], "method": "The Kubo–Greenwood formula, summed by our own script on the levels and velocities of plane-wave PAW DFT in VASP 6.6.1, in r²SCAN, PBEsol and LDA, all on structures that PBEsol relaxed at 520 eV on 2×2×2 k-points. Each method has one self-consistent run on each cell, on 8 other inequivalent k-points, at 400 eV, with a Gaussian smearing of 0.1 eV and the PBE PAW datasets N and Cu. The runs have no spin, and no moments were tried. A periodic cell conducts perfectly by itself, so each one's conductivity, as a mean over directions, was summed with an added scattering rate η of 0.1 to 0.5 eV (a Lorentzian's half width), and fitted to 1/(ρ + aη) + cη. The result is the cells' mean ρ, and the extrapolation is our own. The atoms are at rest, so it leaves out phonons, as well as grain boundaries, surfaces, spin–orbit coupling and localisation beyond the cell.", "structures found by": "Three supercells of different shapes each had 208 Cu sites. In each, 6 N atoms were put at random, but at least 2.45 Å apart, on images of one place. That place is the lowest that the learned potential PET-MAD found for a lone one, by relaxing it from 3 holes and points between neighbours. Each cell was shaken and relaxed on PET-MAD, and PBEsol then relaxed its atoms and its cell. The disorder is frozen in, and wasn't annealed. We didn't calculate whether the crystal would hold so much, or would hold it in this form, so a real film may instead have other defects, clusters or a second phase.", "our tests": "We compared about 680 of our results with about 3 defects for each 100 sites, in PBEsol, with the dilute limit by another method and program, which they needn't match exactly. In hosts with ample carriers, about 530 defects with no spin gave a median of 0.99 times that limit, with four fifths between 0.78 and 1.22 times, and all between 0.3 and 2.5. Another 70 weak scatterers, whose limit is under 5 µΩ·cm, gave 0.8 to 2.3 times, and 34 that were run with spin 0.2 to 1.9. In semimetals and other hosts with few carriers, 46 gave 0.1 to 3.3 times. That leaves out the cases that we call unresolved and ten whose guests lay in another place, and no larger amount was compared. The functionals share these errors, so their spread is no bound on them.", "lab check": "This method narrowly passed its lab check on crystals. r²SCAN (or PBEsol, for three with moments) was off by a factor of 1.32 on average, where our limit for passing is 1.35, against the measured residual resistivities of 21 crystals with 2 to 26% of vacancies or solutes. It gave 0.6 to 1.3 times the measured value, but 3.5 times for one nitride whose perfect crystal is unstable. It put in the right order all ten pairs that differ only in amount, and whose measured values differ by over 20%. None had interstitials or exchanged atoms, and none was of NiAl, TiN, Ru, Mo, Rh or Ir.", "results": {"r²SCAN": {"the residual resistivity, in µΩ·cm": 26.5, "the same from each cell alone, µΩ·cm": [28.1, 29.2, 22.2], "the same from η of 0.2 to 0.6 eV, µΩ·cm": 28.0, "the same for the perfect crystal, which should give zero, µΩ·cm": 0.0, "states at the Fermi level, per eV and atom": 0.29, "the perfect crystal's states there": 0.29}, "PBEsol": {"the residual resistivity, in µΩ·cm": 26.3, "the same from each cell alone, µΩ·cm": [28.0, 29.2, 21.7], "the same from η of 0.2 to 0.6 eV, µΩ·cm": 27.7, "the same for the perfect crystal, which should give zero, µΩ·cm": 0.0, "states at the Fermi level, per eV and atom": 0.31, "the perfect crystal's states there": 0.31}, "LDA": {"the residual resistivity, in µΩ·cm": 26.3, "the same from each cell alone, µΩ·cm": [27.9, 29.2, 21.9], "the same from η of 0.2 to 0.6 eV, µΩ·cm": 27.7, "the same for the perfect crystal, which should give zero, µΩ·cm": 0.0, "states at the Fermi level, per eV and atom": 0.3, "the perfect crystal's states there": 0.31}}, "the methods' range, as % of their mean": 1, "the resistivity over the number of defects for each 100 of all the sites, µΩ·cm": {"r²SCAN": 9.2, "PBEsol": 9.1, "LDA": 9.1}, "each element's rough share of the states at the Fermi level within the atoms' spheres, in r²SCAN, %": {"Cu": 97, "N": 3}, "the relaxed cells, in PBEsol": {"density, g/cm³": 9.13, "the perfect crystal's density, g/cm³": 9.32, "swelling over the perfect crystal with as many sites, % by volume (unsure by 0.5 points or more)": 2.8, "a guest's mean number of host atoms within 1.25 times its distance from the second nearest": {"Cu": 6.0}, "the largest principal strain of any cell against the perfect crystal, at equal volumes, % (unsure by up to 2 points)": 0.3, "rms move of the atoms from their sites, Å": 0.06, "shortest and typical distance from an atom of the first element to the nearest of the second, Å": {"N–N": [2.74, 4.28], "N–Cu": [1.84, 1.9], "Cu–Cu": [2.43, 2.48]}}, "the first cell": {"vectors, Å": [[3.586, -8.983, 9.004], [3.581, -7.187, -10.804], [12.57, 5.403, 0.004]], "atoms, Å": [["N", 12.55, 0.01, -3.59], ["N", 16.17, -3.59, -3.62], ["N", 7.17, -10.78, -5.4], ["N", 10.76, -3.59, -9.0], ["N", 5.39, -7.19, 7.22], ["N", 5.39, -8.98, 1.81], ["Cu", 16.13, -3.58, -8.99], ["Cu", 16.12, -5.4, -7.24], ["Cu", 16.11, -7.22, -5.42], ["Cu", 14.34, -10.74, -3.61], ["Cu", 16.13, -8.98, -3.6], ["Cu", 17.91, -7.22, -3.57], ["Cu", 14.35, -12.56, -1.91], ["Cu", 16.15, -10.74, -1.81], ["Cu", 17.93, -8.98, -1.77], ["Cu", 10.77, -5.5, -9.0], ["Cu", 12.67, -3.58, -9.01], ["Cu", 14.36, -1.76, -9.0], ["Cu", 9.0, -8.96, -7.23], ["Cu", 10.78, -7.2, -7.19], ["Cu", 12.58, -5.41, -7.19], ["Cu", 14.35, -3.59, -7.21], ["Cu", 9.09, -10.75, -5.41], ["Cu", 10.79, -8.95, -5.4], ["Cu", 12.56, -7.19, -5.4], ["Cu", 14.34, -5.42, -5.42], ["Cu", 16.14, -3.57, -5.52], ["Cu", 9.01, -12.47, -3.57], ["Cu", 10.8, -10.74, -3.6], ["Cu", 12.56, -8.96, -3.6], ["Cu", 14.33, -7.2, -3.6], ["Cu", 16.13, -5.5, -3.59], ["Cu", 8.97, -14.38, -1.68], ["Cu", 10.79, -12.55, -1.78], ["Cu", 12.54, -10.73, -1.82], ["Cu", 14.34, -8.96, -1.8], ["Cu", 16.13, -7.2, -1.78], ["Cu", 14.33, -10.65, 0.01], ["Cu", 16.14, -8.96, 0.02], ["Cu", 17.94, -7.2, 0.0], ["Cu", 5.38, -7.2, -9.0], ["Cu", 7.18, -5.41, -8.99], ["Cu", 8.86, -3.59, -8.99], ["Cu", 5.36, -8.96, -7.25], ["Cu", 7.18, -7.18, -7.22], ["Cu", 8.96, -5.41, -7.18], ["Cu", 10.76, -3.59, -7.09], ["Cu", 12.57, -1.77, -7.19], ["Cu", 14.37, 0.03, -7.21], ["Cu", 5.26, -10.83, -5.44], ["Cu", 7.19, -8.86, -5.41], ["Cu", 8.99, -7.17, -5.4], ["Cu", 10.77, -5.4, -5.39], ["Cu", 12.56, -3.6, -5.4], ["Cu", 14.36, -1.77, -5.44], ["Cu", 7.18, -10.78, -3.48], ["Cu", 9.0, -8.95, -3.58], ["Cu", 10.77, -7.18, -3.6], ["Cu", 12.54, -5.4, -3.6], ["Cu", 14.25, -3.61, -3.59], ["Cu", 7.16, -12.58, -1.76], ["Cu", 9.0, -10.75, -1.77], ["Cu", 10.77, -8.96, -1.79], ["Cu", 12.54, -7.18, -1.8], ["Cu", 14.32, -5.42, -1.77], ["Cu", 16.12, -3.58, -1.69], ["Cu", 7.17, -14.37, 0.02], ["Cu", 8.99, -12.57, 0.02], ["Cu", 10.76, -10.76, 0.01], ["Cu", 12.53, -8.95, 0.01], ["Cu", 14.32, -7.19, 0.01], ["Cu", 16.12, -5.42, 0.0], ["Cu", 12.52, -10.75, 1.83], ["Cu", 14.32, -8.95, 1.81], ["Cu", 16.13, -7.18, 1.79], ["Cu", 3.58, -7.16, -7.22], ["Cu", 5.39, -5.39, -7.21], ["Cu", 7.17, -3.6, -7.18], ["Cu", 5.4, -7.14, -5.43], ["Cu", 7.18, -5.39, -5.4], ["Cu", 8.96, -3.6, -5.38], ["Cu", 10.72, -1.8, -5.4], ["Cu", 12.54, 0.02, -5.5], ["Cu", 5.5, -8.93, -3.55], ["Cu", 7.21, -7.14, -3.59], ["Cu", 8.98, -5.38, -3.59], ["Cu", 10.76, -3.61, -3.6], ["Cu", 12.54, -1.89, -3.59], ["Cu", 14.46, 0.05, -3.59], ["Cu", 5.38, -10.82, -1.77], ["Cu", 7.22, -8.96, -1.77], ["Cu", 8.99, -7.16, -1.79], ["Cu", 10.76, -5.39, -1.8], ["Cu", 12.53, -3.61, -1.78], ["Cu", 14.35, -1.78, -1.74], ["Cu", 7.22, -10.8, -0.01], ["Cu", 9.0, -8.96, 0.01], ["Cu", 10.76, -7.16, 0.0], ["Cu", 12.54, -5.39, 0.01], ["Cu", 14.31, -3.59, 0.01], ["Cu", 7.2, -12.59, 1.8], ["Cu", 9.0, -10.79, 1.81], ["Cu", 10.75, -8.97, 1.81], ["Cu", 12.53, -7.17, 1.81], ["Cu", 14.31, -5.4, 1.8], ["Cu", 16.04, -3.6, 1.79], ["Cu", 12.52, -8.97, 3.6], ["Cu", 14.3, -7.15, 3.59], ["Cu", 16.12, -5.39, 3.6], ["Cu", 3.61, -5.37, -5.42], ["Cu", 5.4, -3.6, -5.4], ["Cu", 7.18, -1.8, -5.39], ["Cu", 3.6, -7.07, -3.59], ["Cu", 5.4, -5.36, -3.59], ["Cu", 7.18, -3.6, -3.6], ["Cu", 8.95, -1.81, -3.6], ["Cu", 10.63, 0.01, -3.59], ["Cu", 12.55, 1.92, -3.59], ["Cu", 5.42, -7.13, -1.77], ["Cu", 7.2, -5.36, -1.79], ["Cu", 8.98, -3.59, -1.8], ["Cu", 10.73, -1.81, -1.78], ["Cu", 12.55, 0.03, -1.67], ["Cu", 5.4, -8.98, -0.1], ["Cu", 7.23, -7.14, -0.01], ["Cu", 8.99, -5.37, 0.0], ["Cu", 10.77, -3.59, 0.01], ["Cu", 12.54, -1.8, 0.02], ["Cu", 14.36, 0.03, 0.02], ["Cu", 5.39, -10.89, 1.78], ["Cu", 7.31, -8.98, 1.8], ["Cu", 9.0, -7.16, 1.81], ["Cu", 10.77, -5.37, 1.8], ["Cu", 12.55, -3.59, 1.8], ["Cu", 14.33, -1.79, 1.79], ["Cu", 7.22, -10.81, 3.62], ["Cu", 9.01, -8.98, 3.61], ["Cu", 10.77, -7.17, 3.61], ["Cu", 12.53, -5.37, 3.61], ["Cu", 14.32, -3.59, 3.59], ["Cu", 12.52, -7.16, 5.41], ["Cu", 14.32, -5.36, 5.4], ["Cu", 16.12, -3.62, 5.39], ["Cu", 5.4, -12.56, 3.59], ["Cu", 3.62, -3.59, -3.59], ["Cu", 5.41, -1.81, -3.59], ["Cu", 7.19, -0.01, -3.6], ["Cu", 3.6, -5.35, -1.77], ["Cu", 5.4, -3.59, -1.79], ["Cu", 7.19, -1.81, -1.8], ["Cu", 8.95, 0.0, -1.79], ["Cu", 10.73, 1.83, -1.78], ["Cu", 12.54, 3.61, -1.78], ["Cu", 3.57, -7.15, 0.0], ["Cu", 5.4, -5.35, 0.0], ["Cu", 7.2, -3.58, 0.0], ["Cu", 8.98, -1.8, 0.0], ["Cu", 10.74, 0.0, 0.01], ["Cu", 12.55, 1.82, 0.03], ["Cu", 5.4, -7.07, 1.79], ["Cu", 7.22, -5.36, 1.8], ["Cu", 8.99, -3.58, 1.8], ["Cu", 10.76, -1.8, 1.8], ["Cu", 12.55, 0.0, 1.78], ["Cu", 5.4, -9.02, 3.7], ["Cu", 7.23, -7.16, 3.61], ["Cu", 9.0, -5.37, 3.6], ["Cu", 10.76, -3.58, 3.6], ["Cu", 12.54, -1.8, 3.59], ["Cu", 14.32, -0.03, 3.55], ["Cu", 5.4, -10.8, 5.41], ["Cu", 7.23, -9.01, 5.4], ["Cu", 9.01, -7.19, 5.39], ["Cu", 10.76, -5.37, 5.41], ["Cu", 12.54, -3.58, 5.39], ["Cu", 14.32, -1.82, 5.38], ["Cu", 10.76, -7.19, 7.19], ["Cu", 12.55, -5.37, 7.19], ["Cu", 14.32, -3.59, 7.21], ["Cu", 1.81, -3.56, -1.76], ["Cu", 3.62, -1.82, -1.79], ["Cu", 5.42, -0.02, -1.8], ["Cu", 3.6, -3.58, 0.02], ["Cu", 5.4, -1.81, 0.0], ["Cu", 7.19, -0.02, 0.0], ["Cu", 8.98, 1.78, -0.02], ["Cu", 10.77, 3.61, 0.0], ["Cu", 3.58, -5.38, 1.79], ["Cu", 5.41, -3.58, 1.78], ["Cu", 7.2, -1.79, 1.8], ["Cu", 8.98, -0.02, 1.8], ["Cu", 10.77, 1.79, 1.79], ["Cu", 3.55, -7.2, 3.58], ["Cu", 5.42, -5.38, 3.57], ["Cu", 7.21, -3.57, 3.59], ["Cu", 8.99, -1.79, 3.6], ["Cu", 10.76, -0.01, 3.58], ["Cu", 5.4, -7.18, 5.3], ["Cu", 7.24, -5.36, 5.37], ["Cu", 8.98, -3.57, 5.4], ["Cu", 10.76, -1.79, 5.39], ["Cu", 5.39, -9.11, 7.21], ["Cu", 7.31, -7.19, 7.19], ["Cu", 8.99, -5.36, 7.19], ["Cu", 1.79, -1.8, 0.02], ["Cu", 3.62, -0.03, 0.02], ["Cu", 5.39, 1.77, -0.01], ["Cu", 1.77, -3.59, 1.78], ["Cu", 3.6, -1.79, 1.78], ["Cu", 5.39, -0.02, 1.8], ["Cu", 3.59, -3.58, 3.49], ["Cu", 3.54, -5.5, 5.36], ["Cu", 3.47, -7.22, 7.21], ["Cu", 16.13, -1.81, -10.77]]}, "run_times": ["relaxations with the learned potential PET-MAD, and not DFT, 5 runs (59 to 214 atoms): 26 to 46 s each on 4 vCPUs (AMD EPYC).", "PBEsol relaxation, in VASP, 4 runs (208 to 214 atoms): 1,709 to 6,232 s each on 32 vCPUs (AMD EPYC).", "r²SCAN single point with optical matrix elements, in VASP, 6 runs (208 to 214 atoms): 2,361 to 7,819 s each on 32 vCPUs (AMD EPYC, Intel Xeon).", "PBEsol single point with optical matrix elements, in VASP, 6 runs (208 to 214 atoms): 2,009 to 4,283 s each on 32 vCPUs (AMD EPYC, Intel Xeon).", "LDA single point with optical matrix elements, in VASP, 6 runs (208 to 214 atoms): 1,741 to 4,646 s each on 32 vCPUs (AMD EPYC)."]}